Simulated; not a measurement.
{"formula": "Ti6CoAs2", "space_group": "P-62m", "property": "magnetic ordering temperature, exchange couplings and magnons", "method": {"name": "r²SCAN linear response, with a classical Monte Carlo", "program": "The DFT code and UppASD 6.0.2"}, "notes": ["The spins are turned slightly, with all the electrons free to relax, and the energy is mapped on E = −Σ J e·e over pairs of unit vectors, so a positive J favours parallel spins.", "The response is on a k-mesh of 384 points, with 192 empty bands and a smearing of 0.1 eV.", "The model leaves out anisotropy, which can hold a collinear order against a small gain.", "The Curie–Weiss temperature is much rougher than an ordering temperature, and can have the wrong sign where couplings compete.", "A coupling's neighbours are the number of such pairs that an atom of its first site has, on average.", "An element's sites are numbered as they come in the structure.", "The remaining notes are on the crystal's structure and ground state.", "r²SCAN puts the magnetic metals Cr, Fe and Co too low in energy beside many of their compounds, so one that has been made can seem unstable, most of all where that element is among its competing phases."], "caution": "Some of these results are doubtful; see the notes after them.", "values": {"neel_temperature_K": null, "mean_field_temperature_K": null, "curie_weiss_temperature_K": -121, "model_keeps_the_order": false, "magnon_bandwidth_meV": null, "mean_spins_with_what_they_induce_μB": {"Ti1": 0.4}, "chief_couplings": [{"pair": "Ti1–Ti1", "distance_Å": 3.32, "neighbours": 2, "spins": "opposed", "J_meV": -11.1}, {"pair": "Ti1–Ti1", "distance_Å": 3.65, "neighbours": 4, "spins": "67% opposed", "J_meV": -2.9}, {"pair": "Ti1–Ti1", "distance_Å": 4.93, "neighbours": 2, "spins": "parallel", "J_meV": 2.2}, {"pair": "Ti1–Ti1", "distance_Å": 4.93, "neighbours": 8, "spins": "33% opposed", "J_meV": -0.1}, {"pair": "Ti1–Ti1", "distance_Å": 6.96, "neighbours": 2.67, "spins": "half opposed", "J_meV": -0.37}, {"pair": "Ti1–Ti1", "distance_Å": 6.96, "neighbours": 1.33, "spins": "opposed", "J_meV": -0.26}, {"pair": "Ti1–Ti1", "distance_Å": 6.96, "neighbours": 2, "spins": "67% opposed", "J_meV": 0.14}, {"pair": "Ti1–Ti1", "distance_Å": 7.58, "neighbours": 8, "spins": "67% opposed", "J_meV": {"from": -0.24, "to": -0.14}}, {"pair": "Ti1–Ti1", "distance_Å": 7.71, "neighbours": 4, "spins": "33% opposed", "J_meV": -0.33}, {"pair": "Ti1–Ti1", "distance_Å": 7.71, "neighbours": 8, "spins": "33% opposed", "J_meV": 0.19}]}, "structure": {"cell": {"a": 6.958, "c": 3.322}, "sites": [["Ti", "3f", 0.4089, 0, 0], ["Ti", "3g", 0.752, 0, 0.5], ["Co", "1a", 0, 0, 0], ["As", "2d", "1/3", "2/3", 0.5]], "relaxed_in": "r²SCAN", "starting_structure": "a calculated one, made by putting other elements into a structure from the Materials Project or the Crystallography Open Database and relaxing it with the learned potential PET-OMat"}, "ground_state": {"method": "r²SCAN", "program": "dft", "energy_above_hull_meV_per_atom": 13, "magnetic_order": "antiferromagnetic"}, "notes_on_the_results": {"notes": ["With all its spins parallel, the crystal lies 4.2 meV per spin above this order in r²SCAN, which is far less than in the model. So its spins don't follow the model, and none of these values can be relied on.", "In this calculation it is a metal. The moment on Co (0.20 μB) counts as induced, and not as a spin.", "All of one atom's couplings add up to: Ti1 +31.7 meV. In such a sum each counts as positive where it favours this order. The model fades them out between 7 and 14 Å, and each sum is of the faded ones, though the chief couplings are given whole. Pairs that the crystal's symmetry relates have different couplings in this order, which no Heisenberg model on a rigid lattice would give. The couplings are therefore averaged, and then add up to: Ti1 +30.8 meV. In the model, parallel spins lie 31 meV per spin above this order, with the structure held.", "Cooled in UppASD, the model ends in a spiral or canted state, 1.1 meV per spin below this order. That gain is 6.9% of the cooled state's energy. In that state the Ti1–Ti1 pairs at 3.65 Å that are parallel in this order have a mean cosine of −0.50, and the Ti1–Ti1 pairs at 3.65 Å that are opposed in this order have a mean cosine of −0.50. That is for the averaged couplings. With those that were calculated, a small turn lowers this order's energy.", "In a classical Monte Carlo (UppASD) the cooled state orders at 71 K, against 128 K in mean field. Since that state isn't the collinear order that was calculated, neither of its temperatures is given as a value. Couplings from small turns may not hold so far from the calculated order, so they suggest only that turning some spins would lower it. Moments this small change their size as they turn, which the model leaves out, so the temperatures may be wrong by a factor of two or more.", "The remaining notes are on the crystal's structure and ground state.", "DFT often gives a metal weak moments that the real one lacks, so this one's may not be real."]}, "run_times": {"this_property": ["r²SCAN single point (18 atoms, 72 k-points, spin-polarised, light settings): 52 s on 4 vCPUs (AMD EPYC).", "r²SCAN single point with exchange couplings (18 atoms, 384 k-points, spin-polarised): 2.2 h on 16 vCPUs (AMD EPYC).", "UppASD, classical Heisenberg Monte Carlo temperature scan with the model's ground state (6 spins and 734 couplings per cell, supercells of some thousands of spins): 31 s on 16 vCPUs (AMD EPYC).", "Together these used 36 vCPU-hours."]}}